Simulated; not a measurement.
{"formula": "Ba2CoUO6", "space_group": "Fm-3m", "property": "lattice thermal conductivity", "of": {"temperature_K": 300}, "method": {"name": "harmonic phonons by finite displacements in r²SCAN+U", "program": "Our DFT code for the forces and phonopy 4.13 for the interpolation, with our own scripts for the force constants and sums", "known_error": "In our tests of r²SCAN, 11 of 136 crystals with a measured structure had an imaginary mode, and in 7 crystals whose lowest mode was at 20i to 73i cm⁻¹, VASP's lay within 9 cm⁻¹ of it."}, "notes": ["Its magnetic state has less symmetry than its space group, as has any distortion that comes with it, which can split modes, and where it makes two kinds of one named point, the softer is listed.", "The vibrations are calculated without spin–orbit coupling, which can shift them with such heavy atoms.", "The remaining notes are on the crystal's structure and ground state.", "In our tests on oxides, the gap in r²SCAN with a U missed measured ones by 0.5 eV on average, and was about as often too wide as too narrow.", "With spin–orbit coupling a gap in r²SCAN+U is usually too narrow, so it needn't be nearer the real one than the gap without.", "r²SCAN+U can choose the wrong magnetic order, or give one to a crystal that really has none."], "caution": "Some of these results are doubtful; see the notes after them.", "values": {"conductivity_W_per_m_K": null}, "structure": {"cell": {"a": 8.395}, "sites": [["Ba", "8c", 0.25, 0.25, 0.25], ["Co", "4a", 0, 0, 0], ["U", "4b", 0.5, 0.5, 0.5], ["O", "24e", 0.252, 0, 0]], "relaxed_in": "r²SCAN+U (U = 2.3 eV on Co and 1 eV on uranium)", "starting_structure": "a calculated one from the Materials Project"}, "ground_state": {"method": "r²SCAN+U", "program": "our DFT code", "energy_above_hull_meV_per_atom": 0, "magnetic_order": "antiferromagnetic"}, "notes_on_the_results": {"notes": ["No conductivity was calculated, since the Boltzmann equation needs every phonon to be real.", "There are imaginary modes at 1 of the 6 wavevectors that were calculated. The lowest calculated mode is 21i cm⁻¹ at Γ. It has 100% of its kinetic energy on O. O moves furthest. So the crystal would probably distort at 0 K, unless zero-point motion prevents it. Heat can make such a structure stable, which harmonic phonons can't show.", "Its d or f orbitals are ordered, and how its modes split depends on which of their states the search found."]}, "run_times": {"this_property": ["Our DFT code, r²SCAN+U single point, 85 runs (spin-polarised): from 34 s (20 atoms, 96 k-points) to 6.5 min (40 atoms, 48 k-points) on 16 vCPUs, summing to 4.4 h.", "Our DFT code, PBEsol+U single point, 4 runs (20 atoms, spin-polarised): from 10 s (24 k-points, light settings) to 58 s (36 k-points) on 4 vCPUs (AMD EPYC), summing to 1.8 min.", "Our DFT code, PBEsol+U search for the lowest filling of the orbitals, 2 runs (20 atoms, 8 k-points, spin-polarised, light settings): 6 to 37 s each on 4 vCPUs (AMD EPYC).", "Our DFT code, PBEsol+U relaxation, 2 runs (20 atoms, spin-polarised): 68 s (150 k-points, 2 steps) and 1.8 min (36 k-points, 11 steps) on 16 vCPUs (AMD EPYC).", "Our DFT code, PBEsol+U single point with band energies, 3 runs (20 atoms, 150 k-points, spin-polarised): from 28 s (bands at 30 k-points) to 33 s (bands at 98 k-points) on 16 vCPUs (AMD EPYC), summing to 93 s.", "Our DFT code, PBEsol+U DFPT permittivity and Born charges with their ground state (20 atoms, 90 k-points, 360-point k-mesh for the field's response in a reduced basis, spin-polarised): 7.8 min on 16 vCPUs (AMD EPYC).", "phonopy, phonon spectrum and thermal properties from given force constants (10 atoms): 4 s on 4 vCPUs (AMD EPYC).", "phonopy, phonon density of states from given force constants (10 atoms): 2 s on 4 vCPUs (AMD EPYC).", "Together these used 74 vCPU-hours."]}}